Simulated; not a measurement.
{"formula": "Bi2CdS4", "space_group": "C2/m", "property": "relaxed structure and ground state", "method": {"name": "MS2", "program": "VASP 6.6.1", "in_general": "The crystal is relaxed with density functional theory in VASP, a plane-wave PAW code, using MS2, a meta-GGA functional, with spin. DFT starts from a learned potential's guess (PET-MAD or PET-OMat) where that lies near the starting structure, and from the starting structure too where the guess goes far. A few collinear magnetic orders are tried wherever a moment survives, and the relaxation keeps the starting symmetry unless such an order lowers it. All this is at 0 K, for perfectly ordered crystals, without zero-point energy, spin–orbit coupling, a Hubbard U or long-range dispersion forces. VASP gives the energies, forces and stresses, and our own optimiser moves the atoms and the cell, with the stress corrected for the finite cutoff. In our tests, runs on one structure settled in states up to 0.17 eV per atom apart, and volumes were up to 8% too small.", "caveats": ["Spin–orbit coupling, which is left out, may narrow or close this gap. In our tests on 266 insulators with bismuth, pooled over methods from PBE and r²SCAN to hybrids and G₀W₀, it took 0.45 eV off the gap in the median, and up to 1.7."]}, "values": {"volume_Å3_per_atom": 24.61, "density_g_per_cm3": 6.35, "formation_energy_eV_per_atom": -0.45, "band_gap_eV": 1.61, "least_direct_gap_eV": 1.75, "magnetic_order": "none"}, "structure": {"cell": {"a": 13.088, "b": 3.972, "c": 14.742, "beta": 115.95}, "sites": [["Bi", "4i", 0.2172, 0, 0.3688], ["Bi", "4i", 0.3477, 0, 0.1397], ["Cd", "2a", 0, 0, 0], ["Cd", "2c", 0, 0, 0.5], ["S", "4i", 0.0038, 0, 0.1752], ["S", "4i", 0.174, 0, 0.6812], ["S", "4i", 0.3348, 0, 0.9572], ["S", "4i", 0.3906, 0, 0.5541]], "relaxed_in": "MS2", "starting_structure": "a calculated one from the Open Quantum Materials Database", "before_relaxation": {"space_group": "C2/m", "cell": {"a": 13.383, "b": 4.022, "c": 14.665, "beta": 116.51}, "sites": [["Bi", "4i", 0.2178, 0, 0.3686], ["Bi", "4i", 0.3482, 0, 0.1395], ["Cd", "2a", 0, 0, 0], ["Cd", "2c", 0, 0, 0.5], ["S", "4i", 0.0026, 0, 0.1753], ["S", "4i", 0.1722, 0, 0.6798], ["S", "4i", 0.332, 0, 0.9537], ["S", "4i", 0.389, 0, 0.5576]]}}, "notes_on_the_results": {"notes": ["Relaxed Bi₂CdS₄: space group C2/m, 14 atoms in the primitive cell, 24.61 Å³ per atom, 6.35 g/cm³", "Neighbours: Bi1 has 6 S at 2.68 to 2.99 Å [BiS₆ octahedron, uneven bonds, angles 85 to 97°]. Bi2 has 7 S (5 at 2.62 to 2.95 and 2 at 3.41 Å). Cd1 and Cd2 have 6 S at 2.56 to 2.80 Å [CdS₆ octahedron, angles 84 to 96°]. S1 has 1 Cd at 2.56 Å and 3 Bi (2 at 2.73 and 1 at 2.99 Å). S2 has 1 Cd at 2.65 Å and 4 Bi (2 at 2.73 and 2 at 3.41 Å). S3 has 3 Bi (1 at 2.62 and 2 at 2.95 Å) and 2 Cd at 2.80 Å. S4 has 3 Bi (1 at 2.68 and 2 at 2.94 Å) and 2 Cd at 2.76 Å. The shortest Bi–Cd distance is 3.89 Å, Bi–Bi 3.97 Å and Cd–Cd 3.97 Å.", "Formation energy: −0.450 eV per atom, from rhombohedral Bi (space group R-3m), hcp Cd (space group P6_3/mmc) and orthorhombic S₈ (space group Fddd).", "Magnetism: no moments survive from a start with parallel spins.", "Band gap (MS2): 1.61 eV, indirect, from a point near k = (0, 0.2, 0) to a point near k = (0.68, 0, 0.01). The least direct gap is 1.75 eV, at a point near k = (0.66, 0, −0.03). Spin–orbit coupling, which is left out, may narrow or close this gap. In our tests on 266 insulators with bismuth, pooled over methods from PBE and r²SCAN to hybrids and G₀W₀, it took 0.45 eV off the gap in the median, and up to 1.7. Here k is in the reciprocal axes of the conventional cell."]}, "run_times": {"this_calculation": ["The learned potential PET-MAD, first guess at the structure, which DFT may not use (14 atoms): 14 s on 4 vCPUs (AMD EPYC).", "VASP, MS2 single point (14 atoms, 25 k-points, spin-polarised, light settings): 7.4 min on 4 vCPUs (AMD EPYC).", "The learned potential PET-OMat, finite-difference Hessian to precondition DFT's relaxation, 2 runs (14 atoms): 9 s each on 4 vCPUs.", "VASP, MS2 relaxation, 2 runs (14 atoms): 6.7 min (80 k-points, 3 steps) and 8.0 min (25 k-points, 5 steps) on 16 vCPUs (AMD EPYC).", "VASP, MS2 single point with band energies (14 atoms, 36 k-points, bands at 188 k-points): 16 min on 16 vCPUs (AMD EPYC).", "Together these used 8.8 vCPU-hours."]}}